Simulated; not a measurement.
{"material": "amorphous SiO₂/largely crystalline HfO₂ with an oxide layer of 75% Li and 25% Na", "family": "dipole layers between amorphous silica and largely crystalline hafnia", "design": {"dopant": "Li", "codopant": "Na", "share": 25}, "added_cations_1e14_per_cm2": {"Li": 5.44, "Na": 1.81}, "method": "Learned potentials made this structure. NEP89 quenched the two films, and PET-MAD relaxed them, and then, with every mass set to 25 u, melted the middle of the stack at 5000 K, held it at 3200 K for 4.5 ps, cooled it to 1400 K in 9 ps and then to 100 K, and relaxed it. r²SCAN at 500 eV (PAW, Γ point, dipole correction) then relaxed it for up to 12 steps, towards 0.12 eV/Å. Atoms tagged 0 stayed where the potentials put them, and those tagged 2 moved as one body. The undoped stacks' and crystalline oxides' values were calculated beforehand in the DFT code, with the same PAW files. A threshold shift is the vacuum step of a blank, which is the same stack with a layer of HfO₂, less this stack's.", "check_against_measurements": "This method missed its check: for six elements, differences between mean shifts were 0.32 V off, where 0.25 was allowed and predicting no change gives 0.44. That supports a large change's direction, and not its size. The other quantities are unchecked. No measured shift was compared for Li. No measured shift was compared for Na.", "limits": "There is no silicon channel, gate metal or fixed charge, and the layer was put at the interface by hand. The potentials have no explicit long-range electrostatics. PET-MAD's energies favour large dipoles more than r²SCAN's do, so it probably exaggerates differences between layers. The slab's free faces can set its gap. The melt's height is fixed by an assumed volume for each oxide, which the added thickness mostly repeats.", "note": "This is one small glass. Its step scatters from glass to glass by 0.6 to 1.2 V, depending on the layer, so only the mean of many is a prediction. A state's shares are as the DFT code divides it among the atoms, and another division would give other shares.", "zero_of_the_shifts": "The blank only adds HfO₂ to HfO₂, which should shift nothing, yet its vacuum step lies 0.26 ± 0.05 V from that of the stack with no layer, for an unknown cause. So the zero of these shifts is unsure by about that much, and those from the blank were mostly more negative than the measured ones.", "threshold_shift_of_all_cells_V": {"mean": -1.028, "standard_error": 0.078, "cells": 127, "mean_from_the_stack_with_no_layer": -0.762}, "r2SCAN": {"vacuum_step_hafnia_less_silica_eV": -1.338, "slab_gap_eV": 3.967, "highest_filled_state_shares": {"Si": 0.0, "O": 0.95, "Hf": 0.05, "Li": 0.0, "Na": 0.0}, "lowest_empty_state_shares": {"Si": 0.0, "O": 0.4, "Hf": 0.59, "Li": 0.0, "Na": 0.0}, "threshold_shift_V": -0.457, "largest_force_left_eV_per_angstrom": 0.068, "dopants": {"Li": {"effective_coordination_number": 3.4, "oxygen_bond_angstrom": 1.952, "share_of_its_oxygens_on_Si": 0.43, "share_of_its_oxygens_on_Hf": 0.81}, "Na": {"effective_coordination_number": 4.75, "oxygen_bond_angstrom": 2.423, "share_of_its_oxygens_on_Si": 0.62, "share_of_its_oxygens_on_Hf": 0.38}}, "Si_O_Si_bridges": 45, "oxygens_on_one_Si": 7, "O_O_bonds": 0}, "structure_from_the_learned_potentials": {"cell_angstrom": [10.5, 10.5, 27.0], "elements": "Si O O Si O O Si O O O O O O O O O O O Si Si O Si O O O O Si Si O O Si O O Si Si O Si O Si Si O O O O Si Si O O O O O O O Si Si O O O Si Si Si O O Si O O O Si O O O Si O O O O Hf O O O O Hf O O O O Hf O O O O O O Hf O Hf O O Hf O O O O Hf Hf Hf Hf Hf O Hf Hf Hf Hf O Hf Hf Hf O Hf O O O O Hf O Hf O O O O O O O O O O Hf O O Hf O Hf O O Li O O Li Li Li Na O O Na Li Li", "tags": "001001101000110110010000100110111011001001111000011011011100100101110101111211211112112222121222212212221121211121221122111221112212122211222112111111111111", "positions_angstrom": [[9.808, 4.388, 6.134], [6.827, 3.411, 7.928], [10.183, 7.166, 11.908], [0.954, 9.727, 6.581], [6.502, 7.398, 5.585], [4.767, 7.138, 10.143], [3.0, 4.504, 9.328], [2.878, 5.903, 8.49], [8.772, 7.839, 9.817], [0.759, 0.532, 5.595], [5.803, 4.938, 6.137], [9.678, 7.114, 7.589], [5.65, 5.33, 12.372], [5.057, 1.669, 12.707], [9.866, 4.404, 7.748], [2.897, 8.336, 8.931], [9.513, 3.396, 14.513], [4.779, 7.23, 7.422], [6.358, 0.833, 6.569], [8.763, 0.426, 11.309], [8.28, 4.0, 5.739], [10.03, 7.358, 6.026], [0.396, 3.266, 5.641], [7.738, 0.859, 7.468], [6.407, 4.68, 10.047], [0.888, 8.255, 5.9], [6.811, 3.658, 6.331], [9.998, 8.344, 10.827], [5.734, 8.414, 12.278], [4.859, 0.7, 7.285], [0.058, 4.422, 9.218], [3.606, 6.843, 12.488], [7.161, 3.174, 12.031], [3.263, 0.778, 7.72], [5.821, 3.461, 9.171], [3.367, 4.698, 10.908], [3.914, 7.117, 8.765], [10.159, 9.804, 7.603], [6.216, 1.892, 11.618], [6.037, 6.415, 6.78], [4.265, 3.652, 8.746], [0.323, 4.908, 12.7], [5.802, 2.111, 10.074], [1.572, 3.764, 9.155], [3.997, 5.267, 12.293], [0.844, 1.93, 6.446], [7.196, 6.24, 7.939], [6.655, 10.052, 5.588], [10.175, 5.834, 5.459], [3.349, 9.195, 11.292], [0.166, 5.896, 9.938], [2.39, 1.992, 7.009], [0.842, 9.154, 10.287], [2.444, 9.476, 9.959], [7.415, 8.677, 5.982], [9.123, 9.413, 11.702], [9.778, 3.837, 10.529], [2.911, 0.475, 9.354], [9.21, 0.554, 8.115], [8.287, 7.394, 8.357], [0.451, 3.924, 13.991], [6.299, 2.237, 5.724], [8.869, 8.301, 5.338], [4.425, 7.973, 11.543], [10.222, 1.77, 7.646], [8.282, 5.562, 11.823], [7.167, 0.577, 11.675], [6.929, 4.736, 11.565], [7.6, 8.695, 7.625], [9.036, 0.62, 9.721], [2.43, 9.941, 7.249], [9.952, 5.538, 11.45], [7.434, 3.442, 16.944], [9.582, 1.376, 12.296], [6.158, 3.557, 14.474], [6.198, 9.215, 21.651], [6.046, 4.716, 16.176], [1.458, 7.338, 15.69], [2.7, 9.218, 21.653], [2.683, 8.177, 18.031], [9.307, 8.08, 17.389], [0.817, 7.537, 17.597], [6.716, 9.441, 14.704], [4.445, 6.812, 19.648], [10.069, 5.57, 17.866], [4.457, 1.065, 15.636], [4.443, 2.814, 21.225], [9.696, 6.776, 21.61], [0.947, 9.537, 19.839], [2.697, 3.963, 21.662], [4.523, 6.1, 15.838], [6.194, 1.522, 21.595], [1.174, 2.58, 13.419], [2.697, 0.152, 20.119], [0.939, 1.566, 19.64], [6.199, 0.153, 20.122], [4.443, 1.562, 19.639], [10.164, 2.764, 17.327], [9.698, 0.156, 20.125], [9.698, 9.22, 21.657], [0.812, 9.518, 16.895], [4.448, 9.535, 19.834], [7.947, 1.566, 19.643], [4.448, 8.068, 21.229], [0.984, 1.064, 17.5], [8.24, 1.724, 17.373], [0.944, 2.814, 21.23], [4.43, 2.725, 14.37], [6.192, 3.963, 21.652], [1.078, 4.277, 17.316], [7.65, 7.105, 17.529], [10.409, 1.117, 14.226], [7.95, 8.069, 21.23], [6.077, 5.676, 18.05], [6.195, 5.403, 20.128], [2.695, 5.404, 20.135], [4.182, 7.087, 17.548], [4.412, 3.468, 16.364], [0.947, 8.07, 21.234], [9.695, 1.524, 21.6], [1.484, 1.019, 15.557], [2.317, 2.752, 17.703], [2.877, 0.359, 18.009], [9.697, 5.406, 20.136], [7.95, 6.814, 19.647], [1.905, 9.27, 15.284], [9.616, 0.358, 18.108], [6.22, 0.739, 17.682], [7.948, 4.288, 19.842], [7.951, 9.537, 19.837], [2.549, 5.581, 17.958], [2.697, 6.775, 21.606], [1.207, 4.548, 15.316], [2.693, 1.521, 21.59], [0.946, 4.29, 19.847], [6.2, 6.773, 21.6], [5.562, 9.862, 16.108], [3.908, 8.876, 15.55], [4.442, 4.286, 19.837], [7.945, 2.817, 21.229], [9.694, 3.965, 21.662], [4.155, 1.864, 17.556], [5.994, 8.274, 17.396], [0.943, 6.817, 19.652], [0.299, 2.666, 11.617], [7.592, 6.049, 15.855], [3.511, 4.368, 13.536], [7.854, 3.038, 13.854], [2.679, 5.83, 15.023], [6.128, 10.022, 12.994], [8.077, 7.932, 13.163], [8.894, 0.892, 15.622], [0.584, 9.776, 13.894], [5.287, 7.426, 14.229], [9.432, 9.698, 16.564], [8.913, 4.444, 16.139]]}, "structure_after_r2SCAN": {"cell_angstrom": [10.5, 10.5, 27.0], "elements": "Si O O Si O O Si O O O O O O O O O O O Si Si O Si O O O O Si Si O O Si O O Si Si O Si O Si Si O O O O Si Si O O O O O O O Si Si O O O Si Si Si O O Si O O O Si O O O Si O O O O Hf O O O O Hf O O O O Hf O O O O O O Hf O Hf O O Hf O O O O Hf Hf Hf Hf Hf O Hf Hf Hf Hf O Hf Hf Hf O Hf O O O O Hf O Hf O O O O O O O O O O Hf O O Hf O Hf O O Li O O Li Li Li Na O O Na Li Li", "tags": "001001101000110110010000100110111011001001111000011011011100100101110101111211211112112222121222212212221121211121221122111221112212122211222112111111111111", "positions_angstrom": [[9.808, 4.388, 6.134], [6.827, 3.411, 7.928], [10.215, 7.163, 11.889], [0.954, 9.727, 6.581], [6.502, 7.398, 5.585], [4.774, 7.15, 10.133], [3.008, 4.508, 9.332], [2.878, 5.903, 8.49], [8.781, 7.837, 9.815], [0.759, 0.532, 5.595], [5.803, 4.938, 6.137], [9.678, 7.114, 7.589], [5.694, 5.352, 12.352], [5.103, 1.675, 12.698], [9.866, 4.404, 7.748], [2.898, 8.337, 8.924], [9.611, 3.397, 14.482], [4.779, 7.23, 7.422], [6.358, 0.833, 6.569], [8.807, 0.421, 11.307], [8.28, 4.0, 5.739], [10.03, 7.358, 6.026], [0.396, 3.266, 5.641], [7.738, 0.859, 7.468], [6.413, 4.68, 10.037], [0.888, 8.255, 5.9], [6.811, 3.658, 6.331], [10.015, 8.342, 10.819], [5.755, 8.444, 12.247], [4.859, 0.7, 7.285], [0.078, 4.422, 9.208], [3.641, 6.848, 12.48], [7.208, 3.181, 11.999], [3.263, 0.778, 7.72], [5.822, 3.459, 9.171], [3.391, 4.708, 10.907], [3.914, 7.117, 8.765], [10.159, 9.804, 7.603], [6.258, 1.896, 11.61], [6.037, 6.415, 6.78], [4.265, 3.652, 8.746], [0.383, 4.925, 12.674], [5.822, 2.108, 10.07], [1.587, 3.758, 9.149], [4.042, 5.274, 12.286], [0.844, 1.93, 6.446], [7.196, 6.24, 7.939], [6.655, 10.052, 5.588], [10.175, 5.834, 5.459], [3.353, 9.191, 11.282], [0.201, 5.896, 9.918], [2.39, 1.992, 7.009], [0.846, 9.166, 10.271], [2.449, 9.477, 9.953], [7.415, 8.677, 5.982], [9.142, 9.403, 11.703], [9.805, 3.843, 10.524], [2.921, 0.476, 9.347], [9.21, 0.554, 8.115], [8.287, 7.394, 8.357], [0.541, 3.934, 13.955], [6.299, 2.237, 5.724], [8.869, 8.301, 5.338], [4.44, 7.983, 11.532], [10.222, 1.77, 7.646], [8.319, 5.565, 11.796], [7.22, 0.592, 11.682], [6.962, 4.742, 11.545], [7.6, 8.695, 7.625], [9.046, 0.608, 9.716], [2.43, 9.941, 7.249], [9.992, 5.534, 11.432], [7.552, 3.447, 16.894], [9.666, 1.364, 12.26], [6.247, 3.567, 14.436], [6.317, 9.235, 21.605], [6.166, 4.736, 16.133], [1.578, 7.359, 15.666], [2.819, 9.237, 21.607], [2.804, 8.204, 17.988], [9.409, 8.103, 17.364], [0.93, 7.567, 17.562], [6.828, 9.44, 14.675], [4.564, 6.832, 19.603], [10.176, 5.594, 17.824], [4.577, 1.072, 15.61], [4.562, 2.834, 21.179], [9.815, 6.796, 21.564], [1.066, 9.556, 19.794], [2.815, 3.983, 21.616], [4.636, 6.109, 15.789], [6.313, 1.541, 21.55], [1.258, 2.595, 13.362], [2.816, 0.172, 20.073], [1.058, 1.586, 19.594], [6.318, 0.172, 20.077], [4.561, 1.581, 19.593], [10.271, 2.796, 17.289], [9.817, 0.176, 20.08], [9.817, 9.239, 21.612], [0.918, 9.538, 16.853], [4.566, 9.554, 19.788], [8.066, 1.585, 19.598], [4.567, 8.088, 21.183], [1.094, 1.089, 17.45], [8.351, 1.729, 17.331], [1.063, 2.834, 21.184], [4.522, 2.74, 14.367], [6.31, 3.983, 21.606], [1.189, 4.287, 17.282], [7.77, 7.112, 17.483], [10.525, 1.113, 14.178], [8.068, 8.088, 21.184], [6.201, 5.673, 18.003], [6.314, 5.423, 20.083], [2.814, 5.423, 20.089], [4.284, 7.096, 17.501], [4.529, 3.484, 16.346], [1.066, 8.09, 21.189], [9.814, 1.544, 21.554], [1.605, 1.042, 15.506], [2.432, 2.77, 17.65], [2.985, 0.38, 17.963], [9.816, 5.426, 20.09], [8.069, 6.834, 19.602], [2.024, 9.293, 15.252], [9.732, 0.375, 18.067], [6.346, 0.741, 17.648], [8.066, 4.308, 19.797], [8.07, 9.557, 19.791], [2.664, 5.602, 17.918], [2.816, 6.795, 21.56], [1.304, 4.555, 15.276], [2.812, 1.541, 21.545], [1.065, 4.31, 19.802], [6.319, 6.792, 21.554], [5.676, 9.86, 16.078], [4.031, 8.878, 15.504], [4.561, 4.305, 19.792], [8.064, 2.837, 21.184], [9.813, 3.985, 21.616], [4.274, 1.872, 17.52], [6.111, 8.279, 17.364], [1.062, 6.837, 19.606], [0.372, 2.664, 11.584], [7.7, 6.077, 15.791], [3.579, 4.366, 13.526], [7.948, 3.062, 13.821], [2.768, 5.858, 14.98], [6.195, 10.022, 12.99], [8.147, 7.886, 13.165], [9.032, 0.889, 15.588], [0.731, 9.792, 13.832], [5.386, 7.439, 14.201], [9.537, 9.712, 16.526], [9.036, 4.447, 16.113]]}, "run_times": ["melt and quench of 2 cells with the learned potential PET-MAD, 64 runs (156 atoms): 2,222 to 4,991 s each on 4 vCPUs (AMD EPYC, Intel Xeon).", "r²SCAN relaxation, 127 runs (156 atoms): 95 to 758 s each on 16 vCPUs (AMD EPYC, Intel Xeon).", "HSE06 single point, 4 runs (156 atoms): 324 to 595 s each on 16 vCPUs (AMD EPYC, Intel Xeon)."]}